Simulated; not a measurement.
{"formula": "C10H2N4O8Pb3", "space_group": "C2/c", "property": "orbital make-up of the electronic states", "method": {"name": "r²SCAN+rVV10, with Löwdin's projections of the states", "program": "our DFT code", "known_error": "In our tests on 61 crystals, our DFT code and VASP agreed within 0.05 eV on a centre and 1 point on a share nine times in ten, but another choice of orbitals often changes a share by 10 to 60% of itself, and typically moves a centre by 0.1 eV, or by 0.3 for an early metal's d and 0.7 for a metal's p."}, "notes": ["Our DFT code projects the states on free atoms' orbitals, made orthogonal by Löwdin's method, and our own script averages over energy, so counts and shares are approximate.", "A shell's centre is the mean energy of the middle 80% of its filled states, over all its element's atoms, and its marks are the means around their 10% and 90% points. Its count includes its share of the bonds, so a formally empty shell has one too.", "Energies are from the valence-band top, and states are counted down to −12 eV, or −17 for Pb 6s. A shell may have gaps between its marks, so its centre is a mean and needn't be a level. Weight in a distant band can pull a mark far out, and the centre too.", "The shares of the highest filled and the lowest empty state are means over any states that are degenerate with them. Those within 0.3 eV can differ, since a flatter band nearby can outweigh that state.", "The rest of the states lies in shells that aren't named, such as most elements' outer s, or in no orbital, as between the atoms.", "These states are calculated without spin–orbit coupling, which would split Pb 6p.", "The remaining notes are on the crystal's structure and ground state.", "The gap in r²SCAN+rVV10 is typically 20 to 30% too narrow, by our tests."], "caution": "Some of these results are doubtful; see the notes after them.", "values": {"filled_shells": {"Pb 6s": {"electrons_per_atom": 1.9, "centre_eV": -5.03, "lower_mark_eV": -8.3, "upper_mark_eV": -0.4}, "Pb 6p": {"electrons_per_atom": 1.0, "centre_eV": -2.97, "lower_mark_eV": -7.1, "upper_mark_eV": -0.6}, "C 2p": {"electrons_per_atom": 2.3, "centre_eV": -5.47, "lower_mark_eV": -10.1, "upper_mark_eV": -0.6}, "O 2p": {"electrons_per_atom": 4.7, "centre_eV": -3.01, "lower_mark_eV": -7.0, "upper_mark_eV": -0.5}, "N 2p": {"electrons_per_atom": 3.6, "centre_eV": -3.96, "lower_mark_eV": -8.9, "upper_mark_eV": -1.1}, "H 1s": {"electrons_per_atom": 0.7, "centre_eV": -6.54, "lower_mark_eV": -9.9, "upper_mark_eV": -3.7}}, "shares_within_0.3_eV_of_the_valence_band_top_percent": {"O 2p": 45, "C 2p": 36, "Pb 6s": 9, "N 2p": 5, "Pb 6p": 3, "the rest": 2}, "shares_within_0.3_eV_of_the_conduction_band_bottom_percent": {"C 2p": 48, "O 2p": 25, "N 2p": 13, "Pb 6p": 10, "the rest": 4}, "shares_of_the_highest_filled_state_percent": {"C 2p": 46, "O 2p": 37, "Pb 6s": 8, "N 2p": 4, "Pb 6p": 3, "the rest": 1}, "shares_of_the_lowest_empty_state_percent": {"C 2p": 40, "O 2p": 21, "Pb 6p": 21, "N 2p": 12, "the rest": 6}}, "structure": {"cell": {"a": 22.564, "b": 4.704, "c": 14.423, "beta": 114.59}, "sites": [["Pb", "4e", 0, 0.0485, 0.25], ["Pb", "8f", 0.1975, 0.1206, 0.5986], ["C", "8f", 0.0805, 0.4923, 0.1512], ["C", "8f", 0.1094, 0.4582, 0.8138], ["C", "8f", 0.1114, 0.4522, 0.4135], ["C", "8f", 0.1455, 0.2713, 0.7823], ["C", "8f", 0.1953, 0.0523, 0.8346], ["O", "8f", 0.071, 0.2605, 0.4118], ["O", "8f", 0.1537, 0.448, 0.9952], ["O", "8f", 0.203, 0.0517, 0.4179], ["O", "8f", 0.2293, 0.0282, 0.2867], ["N", "8f", 0.0687, 0.3958, 0.2291], ["N", "8f", 0.1266, 0.3083, 0.6796], ["H", "8f", 0.0558, 0.4158, 0.0738]], "relaxed_in": "r²SCAN+rVV10", "starting_structure": "a measured one from the Crystallography Open Database"}, "ground_state": {"method": "r²SCAN+rVV10", "program": "our DFT code", "energy_above_hull_meV_per_atom": 138, "magnetic_order": "none"}, "notes_on_the_results": {"notes": ["What a shell has below the lowest energy that is counted, as in the 2s bands of N, O and F, is left out, so its count can be short. That limit may run through a band here, so the marks and centres of C 2p may depend on it."]}, "run_times": {"this_property": ["Our DFT code, r²SCAN+rVV10 single point with density of states (54 atoms, 6×6×6 k-mesh, 12×12×12 k-mesh for the density of states): 12 min on 16 vCPUs (AMD EPYC)."]}}